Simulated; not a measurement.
{"formula": "CsHoCdTe3", "space_group": "Cmcm", "property": "point defect", "of": {"defect": "interstitial H"}, "method": {"name": "r²SCAN+rVV10 supercell at one k-point, searched from several starting structures in PBEsol, corrected for its size, and set against HSE06's band edges", "program": "VASP 6.6.1, with our DFT code for the band edges and the permittivity, and pydefect 0.10.1 for the correction", "known_error": "Hydrogen's levels were 0.07 eV from measured ones on average in eight semiconductors; formation energies were 0.5 eV off for Schottky and Frenkel pairs, nearly all in halides, and a like calculation of neutral oxygen vacancies was 0.8 eV off."}, "notes": ["Charges from +1 to −1 were calculated, in a supercell of 48 atoms whose images lie 10.7 Å apart. There, at one mean-value k-point, away from Γ, VASP relaxed eleven defect structures with PBEsol, and then, with r²SCAN+rVV10, the best at each charge that the defect held. A relaxation stops, often at its first step in the second functional, once it is predicted to gain under 4 meV more in the first or 8 meV in the second, and that gain is counted. One that runs out of steps may have up to 50 meV left. The size correction (after Kumagai and Oba) uses a static permittivity of 7.3 to 14.3 by axis.", "H₂ is taken as no richer than at 1000 K and 1 bar, and all else is at 0 K.", "Only its likeliest places were calculated, so a lower one may have been missed. Only the nearest neighbours are listed, so longer bonds may be left out.", "The remaining notes are on the crystal's structure and ground state.", "Ho is calculated as trivalent, with its 4f electrons held in the core, so their moment and levels are left out. Its PAW file is pslibrary's, regenerated with an added f projector that was set by agreement with VASP.", "The gap in r²SCAN+rVV10 is typically 20 to 30% too narrow, by our tests.", "With spin–orbit coupling a gap in r²SCAN+rVV10 is usually too narrow, so it needn't be nearer the real one than the gap without.", "The ground state's values with spin–orbit coupling are our DFT code's without it, plus the changes that VASP finds in r²SCAN, since our DFT code can't add it with our PAW files that hold 4f electrons in the core."], "caution": "Some of these results are doubtful; see the notes after them.", "structure": {"cell": {"a": 4.476, "b": 16.729, "c": 11.731}, "sites": [["Cs", "4c", 0, 0.2512, 0.25], ["Ho", "4a", 0, 0, 0], ["Cd", "4c", 0, 0.5414, 0.25], ["Te", "4c", 0, 0.936, 0.25], ["Te", "8f", 0, 0.3758, 0.5442]], "relaxed_in": "r²SCAN+rVV10", "starting_structure": "a measured one from the Crystallography Open Database"}, "values": {"host_band_gap_eV": 2.19, "stable_charges": [1, -1], "further_charges_may_be_stable": true, "transition_levels": [{"charges": "+1/-1", "above_valence_band_eV": 0.95, "below_conduction_band_eV": 1.25}], "formation_energy_with_fermi_level_at_valence_band_top_eV": {"+1": 1.03, "-1": 2.93}, "formation_energy_with_fermi_level_in_mid_gap_eV": 1.83, "growth_for_these_energies": {"favours_the_defect": "most", "chemical_potentials_from_elements_at_0_K_eV": {"H": -0.71}, "in_equilibrium_with": ["H₂ gas at 1000 K and 1 bar"]}}, "ground_state": {"method": "r²SCAN+rVV10", "program": "our DFT code", "energy_above_hull_meV_per_atom": 0, "magnetic_order_without_4f_moments": "none"}, "notes_on_the_results": {"notes": ["Aligned by the mean electrostatic potential, HSE06's valence-band top lies 0.21 eV below r²SCAN+rVV10's, and its conduction-band bottom 0.15 eV above r²SCAN+rVV10's, whose gap is 1.83 eV with the supercell's settings. These values leave out spin–orbit coupling, which narrows the ground state's gap by 0.25 eV. The 4f electrons of Ho are held in the core, so any band edge, level or trapping that they would bring is left out. Unless it is said below, a deep level stays put while those edges move, so its depth changes by that edge's shift.", "The level (+1/−1) is where those two charges cross, but the charge 0 may be stable between them, since the search for a trapped hole found only one that has at most a quarter of its orbital on any one atom, and whose depth this method can't give. Such a carrier can still be a small polaron that one atom shares with its neighbours. By r²SCAN or r²SCAN+rVV10, with the self-interaction taken out, most that we examined had over two thirds of their orbital on seven atoms. The charge of +1 may not be stable at all, since the state at a charge of 0 may lie lower.", "At a charge of +1, it has 1 Te at 1.68 Å. At a charge of −1, it has 1 Ho at 2.04 Å, 2 Cd at 2.16 to 2.52 Å and 1 Cs at 2.89 Å.", "These further numbers aren't settled. A state at a charge of 0 isn't counted, since a carrier might trap itself more deeply. If it is counted, then by r²SCAN+rVV10's own states, at +1, 0 and −1, the metastable (0/−1) lies 0.64 eV above the valence-band top. At a charge of 0 the search for a trapped hole found one that is bound by 0.71 eV, but only 24% of it lies on its leading atom. The distortion that traps the hole costs 0.94 eV, so that its light would peak at 0.54 eV.", "The remaining notes are on the crystal's structure and ground state.", "The ground state's band edges weren't searched for again with spin–orbit coupling, so its gap with that may be too wide."]}, "run_times": {"this_property": ["Our DFT code, r²SCAN single point, 2 runs (12 atoms): 14 s (24 k-points) and 29 s (120 k-points) on 4 vCPUs (Intel Xeon).", "Our DFT code, r²SCAN single point with band energies (12 atoms, 24 k-points, bands at 48 k-points): 6 s on 16 vCPUs (AMD EPYC).", "Our DFT code, r²SCAN single point with band energies, 2 runs (12 atoms): 20 s (24 k-points, bands at 8 k-points) and 31 s (81 k-points, bands at 4 k-points) on 4 vCPUs (Intel Xeon).", "Our DFT code, HSE06 single point with band energies (12 atoms, 24 k-points, bands at 1 k-point): 2.5 min on 16 vCPUs (AMD EPYC).", "Our DFT code, r²SCAN DFPT Γ-point phonons, permittivity and Born charges with their ground state (12 atoms, 48 k-points, 256-point k-mesh for the field's response in a reduced basis): 9.7 min on 16 vCPUs (AMD EPYC).", "pydefect, finite-size charge corrections, 15 runs: 1 to 3 s each on 4 vCPUs, summing to 30 s.", "Its runs, timed or not, include those on the perfect crystal, and any on an element, but not those behind its hull of competing phases."]}}